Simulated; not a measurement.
{"formula": "Ba2RhN2", "space_group": "I4/mmm", "property": "band gap", "method": {"name": "HSE06, without phonons or spin–orbit coupling", "program": "dft", "known_error": "In our one test on a magnet of a 4d or 5d metal HSE06's gap was about 2 eV wider than the measured one, and in 44 magnetic insulators of 3d metals it missed by 0.7 eV on average."}, "notes": ["The least direct gap is taken within one spin.", "HSE06's band edges were sought on its k-mesh, at points where the ground state's bands lie at or near their edges, and where its own levels pointed to a narrower gap. So a place that symmetry doesn't fix is usually taken from those bands, and is only rough.", "An atomic sphere holds only a third to three quarters of a 4d or 5d ion's spin.", "Coordinates of k are in the reciprocal axes of the conventional cell.", "The remaining notes are on the crystal's structure and ground state.", "r²SCAN can give a metal moments that are too large, or that the real one lacks, and can choose the wrong order."], "caution": "Some of these results are doubtful; see the notes after them.", "values": {"band_gap_eV": 0.39, "gap_type": "indirect", "valence_top_at": "zone-boundary point k = (0, 0, 1)", "conduction_bottom_at": "zone-boundary point k = (0.5, 0.5, 0.5)", "least_direct_gap_eV": 0.78, "least_direct_gap_at": "near k = (0.5, 0.44, 0.5)", "sizes_of_the_largest_moments_within_atomic_spheres_μB": {"Rh": 0.42, "N": 0.13}}, "structure": {"cell": {"a": 4.138, "c": 13.09}, "sites": [["Ba", "4e", 0, 0, 0.3574], ["Rh", "2a", 0, 0, 0], ["N", "4e", 0, 0, 0.1409]], "relaxed_in": "r²SCAN", "starting_structure": "a guess, made by putting other elements into a structure that a learned potential had relaxed, and scaling its cell"}, "ground_state": {"method": "r²SCAN", "program": "dft", "energy_above_hull_meV_per_atom": 101, "band_gap_eV": 0.0, "magnetic_order": "ferromagnetic"}, "notes_on_the_results": {"notes": ["Both edges belong to the majority spin.", "HSE06 can hold up moments and open a false gap in a compound of a 4d or 5d metal that is really a metal, as many ruthenates and molybdates are.", "The remaining notes are on the crystal's structure and ground state.", "A distortion to a lower symmetry strains the crystal by up to 0.4%, which is averaged out in the structure that is given.", "The ground state leaves out spin–orbit coupling, which is strong on Rh, and can change or remove the moments, and with them the order and any gap."]}, "run_times": {"this_property": ["HSE06 single point with band energies, 4 runs (5 atoms, 147 k-points, spin-polarised): from 32 s (bands at 15 k-points) to 47 s (bands at 4 k-points) on 16 vCPUs (AMD EPYC), summing to 2.4 min.", "PBEsol+U single point, 4 runs (5 atoms, 32 k-points, spin-polarised): 6 to 9 s each on 4 vCPUs (AMD EPYC), summing to 27 s.", "PBEsol+U search for the lowest filling of the orbitals (5 atoms, 32 k-points, spin-polarised, light settings): 21 s on 4 vCPUs (AMD EPYC).", "HSE06 single point with band energies (5 atoms, 147 k-points, bands at 13 k-points, spin-polarised): 3.3 min on 16 vCPUs (AMD EPYC).", "Together these used 95 vCPU-minutes."]}}